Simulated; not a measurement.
{"formula": "YCu3Ga4", "space_group": "P4/mmm", "property": "optical response and colour of a metal", "method": {"name": "r²SCAN", "program": "dft", "known_error": "In our tests on 21 metals, its reflectance near 633 nm missed the measured one by 4 percentage points in the median, but by 19 to 28 in copper, TiN and AuAl₂, and in an earlier test by 38 in VN."}, "notes": ["The spectrum is that of independent particles, without local fields or spin–orbit coupling. The free electrons' damping isn't calculated, but taken as 0.1 eV. The transitions between bands are smeared by 0.1 eV, and their lifetimes, which would smooth peaks and dips, are left out.", "A reflectance is a flat surface's at normal incidence, and the colour is that of its mirror reflection in daylight. They and ε are means over polarisations. The film is free-standing and has that mean ε, and the sunlight is AM1.5G. The sphere is far smaller than the wavelength, and a value for a range is a mean over photon energy. The dip is the lowest clear local minimum from 390 to 750 nm, and its place is only rough.", "r²SCAN puts the filled d bands of Cu too high, so any transitions from them begin too low, in a true metal by some tenths of an eV.", "The lowest plasmon is taken as the first energy at which ε₁ rises through zero with an ε₂ under 2, or under 5 if that zero is sharp. The strongest peak of energy loss can lie far higher. Over 8 eV ε₁ often grazes zero, so the plasmon can be many eV wide, and another zero could have counted. Its energy hasn't been tested against measurement."], "values": {"unscreened_plasma_energy_of_free_electrons_eV": 6.68, "least_unscreened_plasma_energy_over_polarisations_eV": 4.72, "polarisation_of_plasmon_and_onset": "across c", "lowest_plasmon_eV": 14.04, "interband_onset_eV": null, "reflectance_percent": {"450 nm": 60, "550 nm": 56, "633 nm": 59, "650 nm": 60}, "permittivity_at_633_nm": {"ε1": -5.6, "ε2": 17}, "dip_in_reflectance": {"wavelength_nm": 560, "reflectance_percent": 56}, "interband_ε2": {"0.5 eV": 70, "0.75 eV": 44, "1 eV": 27, "1.25 eV": 18, "1.5 eV": 20, "2 eV": 16, "3 eV": 15, "5 eV": 5.1}, "plasmonic_quality_−ε1/ε2_at_633_nm": 0.34, "colour_CIELAB": {"L*": 80, "a*": 1, "b*": -2, "C*": 3}, "sunlight_absorbed_by_an_opaque_piece_percent": 30, "daylight_through_a_10_nm_film_percent": 24, "width_of_hyperbolic_range_eV": 0.0, "absorption_of_a_small_sphere_in_water_um2_per_um3": {"400 to 700 nm": 15, "700 to 1350 nm": 4.0}, "mean_interband_ε2_from_800_to_2500_nm": 32}, "structure": {"cell": {"a": 4.039, "c": 8.035}, "sites": [["Y", "1a", 0, 0, 0], ["Cu", "1b", 0, 0, 0.5], ["Cu", "2h", 0.5, 0.5, 0.1465], ["Ga", "4i", 0, 0.5, 0.3217]], "relaxed_in": "r²SCAN", "starting_structure": "a calculated one from the Alexandria database"}, "ground_state": {"method": "r²SCAN", "program": "dft", "energy_above_hull_meV_per_atom": 77, "magnetic_order": "none"}, "notes_on_the_results": {"notes": ["The free electrons' plasma energy is 6.68 eV (7.5 across c and 4.7 along c). The plasmon is given for light polarised across c, where the crystal conducts best. With the transitions between bands, the lowest plasmon lies at 14.04 eV, where that polarisation's ε₁ rises through zero and ε₂, with the free electrons' part, is 0.48.", "For light polarised across c, the ε₂ of the transitions between bands is already over 1 at 0.3 eV, the lowest energy that is looked at, so no onset is given. A clear window, in which it stays under 1 just above the plasmon, is looked for only where the plasmon lies under 5 eV.", "At 633 nm, depending on the polarisation, it reflects 56% across c and 63% along c, a contrast of 6 points by the unrounded values.", "The absorption of a small sphere of it in water has no strong, clear peak between 0.5 and 5 eV, but rises to 103 μm² per μm³ by 5 eV. The sphere's plasmon needs ε₁ near −3.5 and a small ε₂.", "From 2.18 eV to 2.71 eV, ε₁ is negative for one polarisation and positive for another. But to count as hyperbolic it has to be larger in size than ε₂ in both, and no such range is 0.05 eV wide. Within that stretch it comes nearest at 2.40 eV, where ε is −8.7 + 18i across c and 4.5 + 18i along c."]}, "run_times": {"this_property": ["r²SCAN single point with independent-particle optics (8 atoms, 486 k-points, 107 bands, k·p interpolation between the k-points): 88 s on 4 vCPUs (AMD EPYC)."]}}